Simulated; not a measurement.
{"formula": "ScNi4Cu", "space_group": "F-43m", "property": "magnetic moments under pressure", "method": {"name": "r²SCAN, from cells of slightly less and more volume with the shape and atoms relaxed, at 0 K", "program": "dft", "known_error": "In our tests of r²SCAN on three strongly magnetic metals, the net moment's fall with pressure was within 12% of the measured one in two of them, but three times too small in YFe₂, and in 29 crystals whose d ln m/d ln V was 1 or more, another meta-GGA found no magnetic order in half, and typically differed by a factor of two in the rest."}, "caution": "The crystal's structure or ground state is in some doubt; see the notes after the results.", "values": {"log_moment_slope_with_log_volume": 17.4, "hydrostatic_bulk_modulus_GPa": 160}, "structure": {"cell": {"a": 6.652}, "sites": [["Sc", "4a", 0, 0, 0], ["Ni", "16e", 0.6243, 0.6243, 0.6243], ["Cu", "4c", 0.25, 0.25, 0.25]], "relaxed_in": "r²SCAN", "starting_structure": "a calculated one from the Open Quantum Materials Database"}, "ground_state": {"method": "r²SCAN", "program": "dft", "energy_above_hull_meV_per_atom": 0, "magnetic_order": "ferromagnetic", "kind_of_order_is_decided_in_this_method": false}, "notes_on_the_results": {"notes": ["With 2% less and more volume (steps of 0.02 in ln V), and the shape and atoms relaxed, in the same magnetic order, the pressure changes by +3.44 and −2.97 GPa, which is a bulk modulus of 160 GPa.", "The integral of the spin density's size, which is 0.21 μB per atom, changes by −26.84% when squeezed and by +42.63% when stretched, so d ln m/d ln V is 17.37. The net moment changes by −0.225 and +0.337 μB per formula unit.", "The remaining notes are on the crystal's structure and ground state.", "The magnetic order is undecided, since the lowest states are too close to rank with confidence. DFT often gives a metal weak moments that the real one lacks, so this one's may not be real."]}, "run_times": {"this_property": ["r²SCAN relaxation in a fixed cell, 3 runs (6 atoms, 11×11×11 k-mesh, spin-polarised, 3 steps): 12 to 23 s each on 16 vCPUs (Intel Xeon), summing to 49 s."]}}